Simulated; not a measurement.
{"formula": "LiAcO(TeO3)", "space_group": "P2_1/m", "property": "electric field gradients and quadrupole couplings", "method": {"name": "r²SCAN", "program": "dft", "known_error": "In our tests on 74 crystals, 83 quadrupole couplings of various elements lay typically 10% from the measured ones, and within 25% four times in five, though small ones can be far off."}, "notes": ["The gradients are for atoms at rest. Vzz is the tensor's principal value of largest size. A coupling is the size of eQVzz/h, for the isotope's tabulated quadrupole moment Q (Stone, IAEA, INDC(NDS)-0833, 2021). A site's number counts its element's sites in the structure's order.", "Spin–orbit coupling is left out, which can move the gradients at and beside Te. In our tests it moved some heavy elements' by next to nothing, and Bi's in Bi₂Se₃ by over half.", "We haven't compared a gradient at Ac with measurement, so the known error doesn't cover it.", "The remaining notes are on the crystal's structure and ground state.", "The gap in r²SCAN is typically 20 to 30% too narrow, by our tests."], "structure": {"cell": {"a": 5.731, "b": 5.69, "c": 7.195, "beta": 112.52}, "sites": [["Li", "2e", 0.1287, 0.25, 0.221], ["Ac", "2e", 0.7402, 0.25, 0.4717], ["Te", "2e", 0.5046, 0.25, 0.862], ["O", "2e", 0.1896, 0.25, 0.5353], ["O", "2e", 0.7738, 0.25, 0.1262], ["O", "4f", 0.3557, 0.5102, 0.2463]], "relaxed_in": "r²SCAN", "starting_structure": "a calculated one from the Alexandria database"}, "values": {"sites": {"Li": {"Vzz_1e21_V_per_m2": -0.153, "asymmetry": 0.36, "Vzz_axis": "towards a neighbouring O", "isotope": "7Li", "quadrupole_coupling_size_MHz": 0.148, "highest_NQR_line_MHz": 0.076}, "Ac": {"Vzz_1e21_V_per_m2": -20.0, "asymmetry": 0.31}, "Te": {"Vzz_1e21_V_per_m2": -44.2, "asymmetry": 0.1}, "O1": {"Vzz_1e21_V_per_m2": -3.36, "asymmetry": 0.53, "isotope": "17O", "quadrupole_coupling_size_MHz": 2.08, "highest_NQR_line_MHz": 0.594}, "O2": {"Vzz_1e21_V_per_m2": 7.22, "asymmetry": 0.59, "isotope": "17O", "quadrupole_coupling_size_MHz": 4.47, "highest_NQR_line_MHz": 1.27}, "O3": {"Vzz_1e21_V_per_m2": 10.6, "asymmetry": 0.15, "isotope": "17O", "quadrupole_coupling_size_MHz": 6.58, "highest_NQR_line_MHz": 1.97}}}, "ground_state": {"method": "r²SCAN", "program": "dft", "energy_above_hull_meV_per_atom": 64, "magnetic_order": "none"}, "run_times": {"this_property": ["r²SCAN single point with electric field gradients (14 atoms, 200 k-points): 19 s on 16 vCPUs (Intel Xeon)."]}}